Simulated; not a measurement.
{"formula": "CaPdAs", "space_group": "Pnma", "property": "Bader charges", "method": {"name": "r²SCAN, with Bader's analysis of the density", "program": "our DFT code", "known_error": "In our tests on over 100 crystals, our DFT code's and VASP's mean charges of an element differed by 0.01 e in the median, and by about 0.3 e at most, in perchlorates, where our DFT code's match a calculation with all the electrons."}, "notes": ["A Bader charge is not an oxidation state: in a salt it's usually smaller, and in an alloy it also counts how the atoms share the space.", "Our own script averages the atoms' charges, and gives any maximum of the density on a bond between two like atoms of a non-metal or metalloid to those atoms.", "Electrons between the atoms, as in an electride, count as an atom's unless the density has a maximum there.", "The remaining notes are on the crystal's structure and ground state.", "A crystal with this formula and space group has been made, but this one began from another, predicted structure, and needn't have the same arrangement of atoms."], "structure": {"cell": {"a": 7.133, "b": 4.348, "c": 7.617}, "sites": [["Ca", "4c", 0.0037, 0.25, 0.1996], ["Pd", "4c", 0.1782, 0.25, 0.5765], ["As", "4c", 0.2941, 0.25, 0.9019]], "relaxed_in": "r²SCAN", "starting_structure": "a calculated one from the Alexandria database"}, "values": {"mean_charges_e": {"Ca": 1.4, "Pd": -0.58, "As": -0.82}, "mean_basin_volumes_Å3": {"Ca": 13.2, "Pd": 21.8, "As": 24.0}}, "ground_state": {"method": "r²SCAN", "program": "our DFT code", "energy_above_hull_meV_per_atom": 13, "magnetic_order": "none"}, "notes_on_the_results": {"notes": ["The remaining notes are on the crystal's structure and ground state.", "The crystal lies 13 meV per atom above another structure of this formula, one built by analogy with a form of BaPdAs, in space group P-6m2."]}, "run_times": {"this_property": ["Our DFT code, r²SCAN single point with Bader charges (12 atoms, 400 k-points): 16 s on 16 vCPUs (Intel Xeon)."]}}